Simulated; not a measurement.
{"series": "Interstitials at the 90° Shockley partial (P core; double period) in GaP", "what_changes": "the defect", "about": "These values are gathered from the members' own records, and the series may have further members that aren't given here. A pair of members is compared in the methods that have both. The methods disagree on it if two put it in opposite orders, each by more than any stated margin, and it's otherwise too close to tell if one is within that margin. Signs are counted likewise. A percentage is null where the mean size is within the margin. Agreement between methods doesn't show that they're right.", "quantities": [{"quantity": "the binding energy at the best place found, with the Fermi level at mid-gap unless a note says otherwise, in eV (positive for attraction)", "methods_and_checks": ["Plane-wave PAW DFT, on periodic arrays of dislocations 1 to 4 nm apart. r²SCAN relaxed the structures, and the other methods are single points. This kind of calculation missed its small check against measurements. In Si, r²SCAN binds neutral O 44% and neutral B 90% more strongly than measured, and neutral Au 53% more weakly, though measurements average over sites. A weaker check of sites, mostly against images of nitride alloys, passed with 9 of 10: in eight cases in GaN, AlN and diamond (four from one experiment) r²SCAN puts the solute on the observed side of the core, as its size alone would, and in GaN it picks the dislocation that gathers more Al, but not the one that gathers more Mg. Binding energies in other hosts, and the charge levels, are unchecked."], "members": [{"member": "H", "note": "Its charge is −1 at the core and +1 in the perfect crystal. In r²SCAN the clean cell would itself take up charge at that Fermi level, so the neutral line isn't the true reference there. Its record lists other doubts.", "r²SCAN": 1.79, "HSE06": 1.6, "dielectric-dependent r²SCAN hybrid": 1.76}, {"member": "Li", "note": "Its charge is −1 at the core and +1 in the perfect crystal. In r²SCAN the clean cell would itself take up charge at that Fermi level, so the neutral line isn't the true reference there. Its record lists other doubts."}, {"member": "Be", "note": "Its charge is −2 at the core and +2 in the perfect crystal. In r²SCAN the clean cell would itself take up charge at that Fermi level, so the neutral line isn't the true reference there. Its record lists other doubts.", "r²SCAN": 3.21, "HSE06": 2.79, "dielectric-dependent r²SCAN hybrid": 3.18}, {"member": "O", "note": "In r²SCAN the clean cell would itself take up charge at that Fermi level, so the neutral line isn't the true reference there.", "r²SCAN": 1.31, "HSE06": 1.33, "dielectric-dependent r²SCAN hybrid": 1.34}, {"member": "F", "note": "Its charge is −1 at the core and −1 in the perfect crystal. In r²SCAN the clean cell would itself take up charge at that Fermi level, so the neutral line isn't the true reference there. Its record lists other doubts.", "r²SCAN": 1.24, "HSE06": 1.25, "dielectric-dependent r²SCAN hybrid": 1.26}, {"member": "Ni", "note": "Its charge is −2 at the core and 0 in the perfect crystal. In r²SCAN the clean cell would itself take up charge at that Fermi level, so the neutral line isn't the true reference there. Its record lists other doubts."}, {"member": "Cu", "note": "Its charge is −1 at the core and +1 in the perfect crystal. In r²SCAN the clean cell would itself take up charge at that Fermi level, so the neutral line isn't the true reference there. Its record lists other doubts."}, {"member": "Zn", "note": "Its charge is −2 at the core and +2 in the perfect crystal. In r²SCAN the clean cell would itself take up charge at that Fermi level, so the neutral line isn't the true reference there. Its record lists other doubts.", "r²SCAN": 3.09, "HSE06": 2.59, "dielectric-dependent r²SCAN hybrid": 3.02}]}]}